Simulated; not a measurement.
{"formula": "Sr2CrSbO6", "space_group": "C2/m", "property": "Mössbauer parameters", "of": {"nucleus": "121Sb"}, "method": {"name": "r²SCAN", "program": "dft", "known_error": "In our tests its isomer shifts missed 16 measured ones by 0.5 mm/s on average, and its quadrupole couplings missed 83 measured ones of various elements, three of them Sb's, by 10% in the median."}, "notes": ["Those differ slightly, which adds to the error of any difference between the runs, and can by itself fail a check.", "The parameters are for atoms at rest. Velocities are for the γ ray of 37.13 keV. They are calculated without the U, on the structure and in the magnetic order that r²SCAN+U gave. The coupling is eQVzz, for the ground level's tabulated quadrupole moment Q of −543 mb (Stone, IAEA, INDC(NDS)-0833, 2021).", "The hyperfine field rests on the calculated magnetic order, leaves out its orbital and dipolar parts, and isn't given as a value. At Sb in Pd₂MnSb it was 15% too large (Phys. Rev. C 13, OSTI 7362589).", "The isomer shift is against InSb, from the density at the nucleus by a straight line that is fitted to the measured shifts of 16 sites. In our tests that line put InSb itself at +0.47 mm/s, and not at zero. How well it ranks similar crystals hasn't been tested.", "Spin–orbit coupling is left out, which can move the gradients at and beside Sb. In our tests it moved some heavy elements' by next to nothing, and Bi's in Bi₂Se₃ by over half.", "The gradients are those of the magnetic state, whose order, uneven filling of the orbitals or slight distortion can give a site a gradient or an asymmetry that the structure's symmetry forbids.", "Where the asymmetry is near 1, the signs and Vzz's axis say little.", "The remaining notes are on the crystal's structure and ground state.", "In our tests on oxides, the gap in r²SCAN with a U missed measured ones by 0.5 eV on average, and was about as often too wide as too narrow.", "r²SCAN+U can choose the wrong magnetic order, or give one to a crystal that really has none."], "structure": {"cell": {"a": 9.649, "b": 5.564, "c": 5.608, "beta": 125.55}, "sites": [["Sr", "4i", 0.2503, 0, 0.7477], ["Cr", "2a", 0, 0, 0], ["Sb", "2d", 0, 0.5, 0.5], ["O", "4i", 0.2514, 0, 0.1993], ["O", "8j", 0.0275, 0.251, 0.2793]], "relaxed_in": "r²SCAN+U (U = 1 eV on Cr)", "starting_structure": "a calculated one from the Materials Project"}, "values": {"sites": {"Sb": {"isomer_shift_mm_per_s": 8.82, "quadrupole_coupling_mm_per_s": 0.26, "Vzz_1e21_V_per_m2": 0.59, "asymmetry": 0.98, "contact_hyperfine_field_T": null}}}, "ground_state": {"method": "r²SCAN+U", "program": "dft", "energy_above_hull_meV_per_atom": 0, "magnetic_order": "antiferromagnetic"}, "notes_on_the_results": {"notes": ["At Sb the asymmetry is so near 1 that the quadrupole coupling and Vzz have no sign.", "At Sb the calculation gives a contact hyperfine field of size 4.1 T.", "By Löwdin's projections, Sb's valence shell holds 0.89 s and 1.79 p electrons, of which the p orbital along the axis of Vzz holds 0.60 electrons, and the two across it 0.60 each on average. These counts move charge from anions to cations, so they compare only between sites with like neighbours, and to about 0.03 electron. In our tests an imbalance of under 0.2 electron followed the gradient poorly. In a few test crystals an s electron was worth about −19 mm/s of shift, and a p electron +1."]}, "run_times": {"this_property": ["r²SCAN single point, 2 runs (20 atoms, spin-polarised): 7 s (36 k-points) and 17 s (150 k-points) on 16 vCPUs (AMD EPYC).", "r²SCAN single point with electric field gradients (20 atoms, 150 k-points, spin-polarised): 31 s on 16 vCPUs (AMD EPYC).", "r²SCAN single point (20 atoms, 150 k-points, spin-polarised): 43 s on 16 vCPUs (AMD EPYC).", "Together these used 26 vCPU-minutes."]}}